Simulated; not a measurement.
{"material": "amorphous SiO₂/largely crystalline HfO₂ with an oxide layer of 75% Pm and 25% Mg", "family": "dipole layers between amorphous silica and largely crystalline hafnia", "design": {"dopant": "Pm", "codopant": "Mg", "share": 25}, "added_cations_1e14_per_cm2": {"Mg": 1.81, "Pm": 5.44}, "method": "Learned potentials made this structure. NEP89 quenched the two films, and PET-MAD relaxed them, and then, with every mass set to 25 u, melted the middle of the stack at 5000 K, held it at 3200 K for 4.5 ps, cooled it to 1400 K in 9 ps and then to 100 K, and relaxed it. r²SCAN in our DFT code at 500 eV (PAW, Γ point, dipole correction) then relaxed it for up to 12 steps, towards 0.12 eV/Å. Atoms tagged 0 stayed where the potentials put them, and those tagged 2 moved as one body. The undoped stacks' and crystalline oxides' values were calculated beforehand in our DFT code, with the same PAW files. A threshold shift is the vacuum step of a blank, which is the same stack with a layer of HfO₂, less this stack's. The learned potential is poor for open 4f shells, so it melted La in place of Pm, and only the DFT relaxation tells the two apart. There Pm is trivalent, with its 4f electrons held in the core, so their levels are left out of the gap.", "check_against_measurements": "This method missed its check: for six elements, differences between mean shifts were 0.32 V off, where 0.25 was allowed and predicting no change gives 0.44. That supports a large change's direction, and not its size. The other quantities are unchecked. No measured shift was compared for Pm.", "limits": "There is no silicon channel, gate metal or fixed charge, and the layer was put at the interface by hand. The potentials have no explicit long-range electrostatics. PET-MAD's energies favour large dipoles more than r²SCAN's do, so it probably exaggerates differences between layers. The slab's free faces can set its gap. The melt's height is fixed by an assumed volume for each oxide, which the added thickness mostly repeats.", "note": "This is one small glass. Its step scatters from glass to glass by 0.6 to 1.2 V, depending on the layer, so only the mean of many is a prediction. A state's shares are as our DFT code divides it among the atoms, and another division would give other shares.", "caution": "Some of these results are doubtful; see the notes after them.", "zero_of_the_shifts": "The blank only adds HfO₂ to HfO₂, which should shift nothing, yet its vacuum step lies 0.26 ± 0.05 V from that of the stack with no layer, for an unknown cause. So the zero of these shifts is unsure by about that much, and those from the blank were mostly more negative than the measured ones.", "threshold_shift_of_all_cells_V": {"mean": -0.619, "standard_error": 0.078, "cells": 128, "mean_from_the_stack_with_no_layer": -0.355}, "r2SCAN": {"vacuum_step_hafnia_less_silica_eV": -0.974, "slab_gap_eV": 3.995, "highest_filled_state_shares": {"O": 0.93, "Si": 0.0, "Hf": 0.01, "Pm": 0.06, "Mg": 0.0}, "lowest_empty_state_shares": {"O": 0.44, "Si": 0.0, "Hf": 0.51, "Pm": 0.05, "Mg": 0.0}, "threshold_shift_V": 0.09, "largest_force_left_eV_per_angstrom": 1.478, "dopants": {"Mg": {"effective_coordination_number": 3.93, "oxygen_bond_angstrom": 1.964, "share_of_its_oxygens_on_Si": 0.38, "share_of_its_oxygens_on_Hf": 0.62}, "Pm": {"effective_coordination_number": 4.72, "oxygen_bond_angstrom": 2.334, "share_of_its_oxygens_on_Si": 0.26, "share_of_its_oxygens_on_Hf": 0.78}}, "Si_O_Si_bridges": 44, "oxygens_on_one_Si": 8, "O_O_bonds": 0}, "structure_from_the_learned_potentials": {"cell_angstrom": [10.5, 10.5, 29.0], "elements": "O Si O O O O Si O O O Si O O Si O O Si Si Si O O Si O O O Si Si O Si O O O Si O O Si Si O O Si O Si O Si O O O O Si Si O O Si O O Si O O Si O O O O O O O Si O O O Si O O O Hf O O O O O Hf O O Hf O O Hf O O O Hf O O O Hf O O O Hf O Hf O O O O O O O O O O O Hf O O Hf Hf Hf O O Hf O O Hf Hf Hf Hf Hf Hf Hf O O O Hf Hf Hf O O O O O O Hf O O O O Pm O O Mg O Pm O O Mg Pm Pm O O O Pm Pm", "tags": "0100100010110011011101001011001101001001100010000001001000010111011011111122122211121122122121122121112221121222221121222221212221111111211112121111111111111111111", "positions_angstrom": [[7.891, 5.193, 6.451], [9.367, 1.943, 10.607], [6.822, 0.282, 8.181], [1.609, 0.13, 8.132], [1.781, 2.054, 10.35], [0.536, 1.276, 6.01], [8.693, 3.921, 7.116], [8.406, 7.182, 8.153], [2.332, 7.291, 10.099], [0.491, 7.145, 8.045], [8.778, 4.762, 10.173], [7.828, 1.787, 10.026], [2.058, 3.404, 5.502], [9.74, 7.282, 9.091], [9.603, 6.158, 10.28], [6.861, 8.927, 10.202], [4.563, 2.6, 8.39], [6.593, 4.776, 13.899], [3.258, 1.835, 13.205], [7.222, 5.031, 10.388], [5.439, 8.671, 7.884], [1.329, 8.449, 10.754], [3.94, 5.146, 5.363], [1.858, 6.798, 5.772], [4.74, 6.003, 10.156], [4.308, 0.776, 6.061], [5.982, 5.682, 11.173], [5.378, 4.843, 14.96], [6.03, 9.64, 9.035], [7.02, 7.79, 5.978], [6.961, 9.538, 12.779], [3.963, 0.771, 12.15], [7.302, 1.797, 8.447], [10.384, 8.549, 9.914], [4.41, 7.724, 5.617], [0.564, 7.515, 6.449], [6.24, 8.607, 11.711], [9.622, 7.086, 5.821], [4.414, 2.258, 5.313], [2.824, 3.29, 10.654], [0.818, 8.539, 12.273], [1.221, 1.483, 8.934], [6.127, 2.892, 8.488], [3.434, 6.524, 6.099], [8.276, 1.159, 17.552], [3.928, 3.719, 7.435], [5.436, 10.142, 5.704], [4.317, 1.161, 7.653], [8.194, 6.815, 6.572], [3.628, 3.622, 5.846], [8.135, 2.38, 7.163], [2.985, 3.2, 12.272], [0.884, 2.815, 6.431], [3.536, 6.479, 7.708], [10.15, 1.387, 9.303], [1.424, 10.497, 6.51], [8.848, 4.271, 8.676], [2.868, 0.084, 5.773], [5.616, 8.594, 6.268], [9.456, 3.546, 11.024], [0.703, 9.109, 6.191], [4.421, 2.025, 14.326], [7.475, 6.085, 14.225], [4.81, 10.4, 9.821], [10.112, 3.799, 6.342], [4.147, 2.726, 9.926], [3.268, 6.14, 9.387], [1.507, 2.741, 7.947], [5.82, 4.656, 12.425], [6.534, 7.038, 11.864], [3.86, 10.058, 11.086], [2.528, 4.732, 9.924], [4.607, 8.768, 11.74], [6.324, 5.7, 20.103], [9.914, 0.603, 22.158], [8.167, 9.986, 21.871], [9.53, 1.084, 11.95], [6.415, 9.664, 23.683], [8.166, 7.263, 21.679], [8.162, 2.013, 21.672], [1.26, 6.898, 19.24], [6.962, 3.316, 19.207], [9.603, 3.314, 19.566], [4.664, 8.517, 23.26], [9.829, 6.006, 20.03], [0.336, 10.242, 17.162], [1.163, 8.519, 23.264], [1.163, 4.74, 21.874], [3.426, 3.334, 19.637], [4.664, 9.988, 21.868], [8.163, 3.264, 23.258], [9.913, 0.621, 20.055], [8.164, 4.738, 21.871], [8.127, 8.533, 15.952], [8.208, 4.907, 19.092], [2.915, 1.972, 23.627], [2.918, 7.223, 23.636], [10.153, 2.127, 15.751], [6.414, 5.852, 22.162], [2.793, 0.65, 20.05], [9.106, 10.208, 16.056], [2.413, 8.704, 19.117], [4.662, 4.739, 21.872], [6.411, 7.224, 23.631], [6.413, 1.972, 23.625], [10.438, 8.514, 19.286], [1.154, 4.82, 18.594], [4.66, 7.264, 21.676], [2.908, 6.028, 20.115], [4.662, 2.013, 21.671], [9.91, 1.971, 23.63], [1.163, 9.988, 21.871], [2.913, 0.603, 22.156], [1.16, 7.266, 21.681], [7.714, 6.944, 18.483], [8.202, 1.766, 19.482], [8.165, 8.516, 23.262], [8.138, 2.71, 16.073], [2.912, 9.665, 23.684], [1.16, 2.015, 21.674], [4.662, 3.264, 23.257], [9.916, 9.663, 23.687], [9.911, 7.221, 23.64], [0.99, 10.23, 19.072], [9.913, 5.854, 22.165], [1.256, 3.16, 19.609], [1.162, 3.266, 23.26], [6.416, 0.601, 22.156], [2.912, 5.854, 22.164], [3.305, 8.412, 17.276], [2.83, 10.2, 16.313], [1.305, 1.822, 18.193], [6.396, 0.685, 20.025], [1.522, 1.325, 16.14], [4.523, 5.109, 19.358], [4.461, 1.451, 19.343], [6.413, 4.412, 23.685], [4.758, 4.77, 17.478], [4.146, 1.842, 17.451], [4.898, 8.361, 15.987], [2.365, 3.196, 15.884], [9.913, 4.411, 23.687], [4.426, 3.412, 16.089], [2.912, 4.412, 23.687], [1.904, 1.193, 13.84], [0.065, 6.181, 14.715], [2.314, 9.792, 10.671], [5.679, 8.469, 19.745], [6.212, 2.521, 16.31], [4.771, 9.953, 18.323], [0.54, 0.005, 12.92], [10.085, 9.811, 14.424], [6.49, 6.761, 16.397], [7.554, 3.44, 14.097], [1.836, 6.988, 17.26], [8.867, 7.698, 19.821], [7.235, 1.328, 12.886], [5.306, 0.192, 16.086], [4.642, 7.146, 18.391], [8.58, 4.461, 17.108], [7.709, 0.832, 14.98], [0.647, 4.855, 16.265], [9.352, 7.615, 13.763]]}, "structure_after_r2SCAN": {"cell_angstrom": [10.5, 10.5, 29.0], "elements": "O Si O O O O Si O O O Si O O Si O O Si Si Si O O Si O O O Si Si O Si O O O Si O O Si Si O O Si O Si O Si O O O O Si Si O O Si O O Si O O Si O O O O O O O Si O O O Si O O O Hf O O O O O Hf O O Hf O O Hf O O O Hf O O O Hf O O O Hf O Hf O O O O O O O O O O O Hf O O Hf Hf Hf O O Hf O O Hf Hf Hf Hf Hf Hf Hf O O O Hf Hf Hf O O O O O O Hf O O O O Pm O O Mg O Pm O O Mg Pm Pm O O O Pm Pm", "tags": "0100100010110011011101001011001101001001100010000001001000010111011011111122122211121122122121122121112221121222221121222221212221111111211112121111111111111111111", "positions_angstrom": [[7.891, 5.193, 6.451], [9.374, 1.947, 10.551], [6.822, 0.282, 8.181], [1.609, 0.13, 8.132], [1.771, 2.03, 10.342], [0.536, 1.276, 6.01], [8.693, 3.921, 7.116], [8.406, 7.182, 8.153], [2.276, 7.23, 10.117], [0.491, 7.145, 8.045], [8.772, 4.747, 10.18], [7.835, 1.786, 10.012], [2.058, 3.404, 5.502], [9.74, 7.282, 9.091], [9.583, 6.151, 10.27], [6.872, 8.894, 10.162], [4.563, 2.6, 8.39], [6.266, 4.68, 13.887], [2.968, 1.792, 13.156], [7.213, 4.96, 10.437], [5.439, 8.671, 7.884], [1.288, 8.407, 10.776], [3.94, 5.146, 5.363], [1.858, 6.798, 5.772], [4.747, 6.034, 10.103], [4.308, 0.776, 6.061], [5.952, 5.662, 11.142], [4.991, 4.781, 14.875], [6.03, 9.64, 9.035], [7.02, 7.79, 5.978], [6.99, 9.45, 12.718], [3.731, 0.7, 12.18], [7.302, 1.797, 8.447], [10.357, 8.553, 9.906], [4.41, 7.724, 5.617], [0.564, 7.515, 6.449], [6.224, 8.574, 11.647], [9.622, 7.086, 5.821], [4.414, 2.258, 5.313], [2.801, 3.276, 10.644], [0.751, 8.513, 12.284], [1.221, 1.483, 8.934], [6.127, 2.892, 8.488], [3.434, 6.524, 6.099], [7.932, 1.101, 17.499], [3.928, 3.719, 7.435], [5.436, 10.142, 5.704], [4.317, 1.161, 7.653], [8.194, 6.815, 6.572], [3.628, 3.622, 5.846], [8.135, 2.38, 7.163], [2.86, 3.191, 12.263], [0.884, 2.815, 6.431], [3.536, 6.479, 7.708], [10.137, 1.425, 9.225], [1.424, 10.497, 6.51], [8.848, 4.271, 8.676], [2.868, 0.084, 5.773], [5.616, 8.594, 6.268], [9.477, 3.533, 11.009], [0.703, 9.109, 6.191], [3.99, 1.981, 14.385], [7.099, 6.011, 14.287], [4.807, 10.388, 9.845], [10.112, 3.799, 6.342], [4.132, 2.707, 9.927], [3.251, 6.131, 9.382], [1.507, 2.741, 7.947], [5.611, 4.684, 12.37], [6.58, 7.012, 11.816], [3.814, 10.023, 11.083], [2.539, 4.71, 9.9], [4.604, 8.746, 11.73], [5.809, 5.659, 19.911], [9.342, 0.612, 21.982], [7.594, 9.995, 21.695], [9.653, 1.039, 11.83], [5.842, 9.673, 23.506], [7.593, 7.272, 21.502], [7.59, 2.022, 21.495], [0.694, 6.922, 18.972], [6.45, 3.244, 19.04], [9.027, 3.327, 19.487], [4.091, 8.526, 23.084], [9.205, 6.072, 19.823], [-0.072, 10.302, 16.943], [0.59, 8.528, 23.087], [0.59, 4.749, 21.697], [2.859, 3.378, 19.426], [4.091, 9.996, 21.692], [7.591, 3.273, 23.081], [9.361, 0.586, 19.904], [7.592, 4.747, 21.695], [7.869, 8.33, 15.809], [7.67, 4.825, 19.027], [2.342, 1.98, 23.451], [2.346, 7.232, 23.46], [9.706, 2.325, 15.678], [5.841, 5.861, 21.986], [2.25, 0.648, 19.874], [8.632, 10.104, 16.03], [1.854, 8.725, 18.879], [4.089, 4.748, 21.696], [5.838, 7.233, 23.454], [5.84, 1.981, 23.449], [9.875, 8.546, 19.014], [0.51, 4.848, 18.357], [4.087, 7.273, 21.5], [2.276, 6.018, 19.934], [4.089, 2.022, 21.495], [9.338, 1.979, 23.454], [0.591, 9.997, 21.694], [2.341, 0.612, 21.98], [0.588, 7.275, 21.505], [6.868, 7.472, 18.432], [7.65, 1.701, 19.385], [7.593, 8.525, 23.086], [7.621, 2.698, 16.142], [2.34, 9.674, 23.507], [0.588, 2.024, 21.497], [4.09, 3.273, 23.081], [9.343, 9.672, 23.51], [9.338, 7.23, 23.463], [0.46, 10.256, 18.904], [9.341, 5.863, 21.989], [0.716, 3.256, 19.46], [0.589, 3.275, 23.083], [5.843, 0.61, 21.979], [2.34, 5.863, 21.988], [2.785, 8.424, 17.061], [2.347, 10.201, 16.07], [0.744, 1.867, 18.096], [5.846, 0.653, 19.854], [1.169, 1.452, 16.083], [3.96, 5.17, 19.202], [3.894, 1.416, 19.129], [5.84, 4.421, 23.509], [4.43, 4.78, 17.379], [3.394, 1.814, 17.238], [4.506, 8.399, 15.884], [1.892, 3.37, 15.759], [9.34, 4.42, 23.511], [3.968, 3.441, 16.003], [2.339, 4.421, 23.511], [1.568, 1.217, 13.752], [-0.377, 6.166, 14.502], [2.3, 9.707, 10.611], [5.123, 8.453, 19.525], [5.695, 2.435, 16.413], [4.221, 10.015, 18.145], [0.384, -0.141, 12.919], [9.384, 10.056, 14.171], [5.991, 6.79, 16.343], [7.169, 3.305, 14.123], [1.322, 7.001, 17.032], [8.292, 7.814, 19.671], [7.71, 1.024, 13.157], [4.741, 0.243, 15.955], [4.011, 7.123, 18.228], [7.97, 4.57, 17.034], [7.151, 0.686, 15.165], [0.089, 4.804, 16.046], [8.77, 7.554, 13.765]]}, "notes_on_the_results": {"known_limit": "Where our DFT code holds a lanthanide's 4f shell in the core, it uses pslibrary's PAW files with an added f projector. That projector was set by agreement with VASP, so a repeat in VASP isn't wholly independent. "}, "run_times": ["melt and quench of 2 cells with the learned potential PET-MAD, 64 runs (163 atoms): 2,687 to 6,973 s each on 4 vCPUs (AMD EPYC, Intel Xeon).", "r²SCAN relaxation in our DFT code, 128 runs (163 atoms): 160 to 1,145 s each on 16 vCPUs (AMD EPYC, Intel Xeon).", "HSE06 single point in our DFT code, 4 runs (163 atoms): 549 to 961 s each on 16 vCPUs (AMD EPYC, Intel Xeon)."]}